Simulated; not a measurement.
{"material": "β-In₀.₂₅Ga₁.₇₅O₃/β-In₀.₅Ga₁.₅O₃ on β-In₀.₅Ga₁.₅O₃(001)", "family": "junctions of β-Ga₂O₃'s alloys", "design": {"substrate": "beta-In0.5Ga1.5O3", "face": "001", "first": "beta-In0.25Ga1.75O3", "second": "beta-In0.5Ga1.5O3"}, "junction": "β-In₀.₂₅Ga₁.₇₅O₃/β-In₀.₅Ga₁.₅O₃ on β-In₀.₅Ga₁.₅O₃(001)", "structure": "β-gallia", "substrate": "β-In₀.₅Ga₁.₅O₃", "face": "(001)", "method": {"program": "dft", "version": "0.2.0 for most permittivities and relaxations of superlattices", "settings": "PAW at 520 eV. Each layer is relaxed in r²SCAN as a strained bulk crystal. Its band edges are those of a dielectric-dependent hybrid, which is PBE0 with its share of exact exchange set once to the inverse of the layer's electronic permittivity in r²SCAN. r²SCAN adds the shifts from a finer k-mesh and from spin–orbit coupling. The potentials at the atoms of an r²SCAN superlattice line up the two layers, whose middles are held while the interfaces relax, and the barriers are the mean of its two interfaces'."}, "check_against_measurements": {"summary": "The barrier for electrons was compared with 10 measured junctions of β-(Al,Ga)₂O₃ on β-Ga₂O₃ (Bhuiyan et al., 2020, 2021 and 2023; Wakabayashi et al., 2018), each a valence offset from photoemission plus measured gaps, with up to 52% Al, which was rounded to eighths. Its mean error was 0.07 eV in a value and 0.12 eV in a change between two junctions, but nine of the ten come from one laboratory and are uncertain by 0.15 to 0.2 eV, and four are on (100), which isn't offered here since its calculated value depends by up to 0.2 eV on where the alloy's cell is cut. The barrier for holes, on which the type of alignment rests, failed its check, and the face's effect, alloys with In or more Al, other substrates and the gaps are unchecked.", "properties": {"barrier for electrons": {"bar": "met", "least_change_taken_as_resolved": "0.2 eV"}}, "failed": {"barrier for holes": "an error in a change of 0.133 eV, against a bar of 0.06 and 0.125 for predicting no change"}}, "warnings": "An alloy is one small ordered cell, the interfaces are undoped, and the atoms don't vibrate. Whether a layer could be grown, or would relax its strain, separate or take another structure, is untested.", "definitions": "The barrier for electrons is the second layer's conduction edge less the first's, and that for holes is the first's valence edge less the second's. Of the four methods, the last is the result, and the only one that the check against measurements speaks of. The substrate only sets the lattice in the plane. Strain is positive under tension, against a lattice that in an alloy is interpolated linearly between calculated ones.", "barriers_from_the_first_layer_into_the_second_eV": {"r²SCAN": {"electrons": -0.057, "holes": -0.022}, "HSE06": {"electrons": -0.068, "holes": -0.028}, "dielectric-dependent hybrid": {"electrons": -0.068, "holes": -0.029}, "that hybrid with spin–orbit coupling": {"electrons": -0.068, "holes": -0.028}}, "calculated_alignment": "between straddling and staggered, as one barrier is under 0.1 eV", "layers": [{"material": "β-In₀.₂₅Ga₁.₇₅O₃", "is_an_ordered_model_of_an_alloy": true, "strains_along_the_cell_vectors_in_the_plane_percent": [1.46, 1.52], "principal_strains_in_the_plane_percent": [1.46, 1.52], "strain_along_the_growth_percent": -0.73, "mean_bonds_A": {"In–O": 2.154, "Ga–O": 2.027, "Ga–O in tetrahedra": 1.857}, "electronic_permittivity_r2scan": 3.85, "share_of_exact_exchange": 0.26, "orbitals_of_the_edges_r2scan": {"valence": {"O 2p": 0.986, "Ga 3d": 0.011}, "conduction": {"O 2s": 0.303, "O 2p": 0.015, "In 5s": 0.103, "Ga 4s": 0.57, "Ga 4p": 0.009}}, "gap_eV": {"r²SCAN": 2.563, "HSE06": 3.689, "dielectric-dependent hybrid": 4.499, "that hybrid with spin–orbit coupling": 4.5}, "structure_before_relaxing_A": {"symbols": ["O", "O", "O", "O", "O", "O", "O", "O", "O", "O", "O", "O", "In", "Ga", "Ga", "Ga", "Ga", "Ga", "Ga", "Ga"], "cell": [[12.618, 0.0, 0.0], [0.0, 3.133, 0.0], [-1.338752, 0.0, 5.652741]], "positions": [[1.934707, 0.0, 0.621801], [8.243707, 1.5665, 0.621801], [5.914469, 0.0, 1.452754], [12.223469, 1.5665, 1.452754], [9.850052, 0.0, 2.470248], [3.541052, 1.5665, 2.470248], [1.429197, 0.0, 3.182493], [7.738197, 1.5665, 3.182493], [5.36478, 0.0, 4.199986], [-0.94422, 1.5665, 4.199986], [9.344541, 0.0, 5.030939], [3.035541, 1.5665, 5.030939], [7.907512, 0.0, 1.774961], [1.598512, 1.5665, 1.774961], [3.371736, 0.0, 3.87778], [9.680736, 1.5665, 3.87778], [11.207936, 0.0, 1.158812], [4.898936, 1.5665, 1.158812], [0.071312, 0.0, 4.493929], [6.380312, 1.5665, 4.493929]]}, "structure_after_relaxing_A": {"symbols": ["O", "O", "O", "O", "O", "O", "O", "O", "O", "O", "O", "O", "In", "Ga", "Ga", "Ga", "Ga", "Ga", "Ga", "Ga"], "cell": [[12.618, 0.0, 0.0], [0.0, 3.133, 0.0], [-1.366026, 0.0, 5.661353]], "positions": [[1.881816, 0.0, 0.632017], [8.231845, 1.5665, 0.468295], [5.740152, -0.0, 1.382924], [12.260119, 1.5665, 1.492705], [9.953757, 0.0, 2.549959], [3.457587, 1.5665, 2.434549], [1.414577, 0.0, 3.20532], [7.768621, 1.5665, 3.312756], [5.291288, 0.0, 4.129815], [-0.909204, 1.5665, 4.247462], [9.481873, 0.0, 5.107085], [3.028456, 1.5665, 4.979996], [7.866672, -0.0, 1.790951], [1.562831, 1.5665, 1.782401], [3.32831, 0.0, 3.843933], [9.767012, 1.5665, 3.971891], [11.296462, -0.0, 1.237973], [4.786024, 1.5665, 1.11305], [0.054258, 0.0, 4.506559], [6.257284, 1.5665, 4.42389]]}}, {"material": "β-In₀.₅Ga₁.₅O₃", "is_an_ordered_model_of_an_alloy": true, "strains_along_the_cell_vectors_in_the_plane_percent": [0.0, 0.0], "principal_strains_in_the_plane_percent": [-0.0, -0.0], "strain_along_the_growth_percent": 0.23, "mean_bonds_A": {"In–O": 2.15, "Ga–O": 2.029, "Ga–O in tetrahedra": 1.851}, "electronic_permittivity_r2scan": 3.85, "share_of_exact_exchange": 0.26, "orbitals_of_the_edges_r2scan": {"valence": {"O 2p": 0.986, "Ga 3d": 0.011}, "conduction": {"O 2s": 0.296, "O 2p": 0.023, "In 5s": 0.194, "Ga 4s": 0.473, "Ga 4p": 0.011}}, "gap_eV": {"r²SCAN": 2.483, "HSE06": 3.593, "dielectric-dependent hybrid": 4.402, "that hybrid with spin–orbit coupling": 4.404}, "structure_before_relaxing_A": {"symbols": ["O", "O", "O", "O", "O", "O", "O", "O", "O", "O", "O", "O", "In", "Ga", "In", "Ga", "Ga", "Ga", "Ga", "Ga"], "cell": [[12.618, 0.0, 0.0], [0.0, 3.133, 0.0], [-1.314062, 0.0, 5.766163]], "positions": [[1.937423, 0.0, 0.634278], [8.246423, 1.5665, 0.634278], [5.920814, 0.0, 1.481904], [12.229814, 1.5665, 1.481904], [9.860841, 0.0, 2.519813], [3.551841, 1.5665, 2.519813], [1.443097, 0.0, 3.24635], [7.752097, 1.5665, 3.24635], [5.383124, 0.0, 4.284259], [-0.925876, 1.5665, 4.284259], [9.366514, 0.0, 5.131885], [3.057514, 1.5665, 5.131885], [7.915264, 0.0, 1.810575], [1.606264, 1.5665, 1.810575], [3.388673, 0.0, 3.955588], [9.697673, 1.5665, 3.955588], [11.212997, 0.0, 1.182063], [4.903997, 1.5665, 1.182063], [0.09094, 0.0, 4.5841], [6.39994, 1.5665, 4.5841]]}, "structure_after_relaxing_A": {"symbols": ["O", "O", "O", "O", "O", "O", "O", "O", "O", "O", "O", "O", "In", "Ga", "In", "Ga", "Ga", "Ga", "Ga", "Ga"], "cell": [[12.618, 0.0, 0.0], [0.0, 3.133, 0.0], [-1.318076, 0.0, 5.779317]], "positions": [[1.802547, 0.0, 0.587961], [8.313802, 1.5665, 0.564808], [5.789224, 0.0, 1.472639], [12.201341, 1.5665, 1.461822], [9.989844, 0.0, 2.61009], [3.438761, 1.5665, 2.374961], [1.310081, -0.0, 3.169227], [7.861164, 1.5665, 3.404355], [5.5107, 0.0, 4.306678], [-0.901416, 1.5665, 4.317494], [9.497378, 0.0, 5.191356], [2.986123, 1.5665, 5.214509], [7.916397, 0.0, 1.885526], [1.490235, 1.5665, 1.733614], [3.383527, 0.0, 3.893791], [9.80969, 1.5665, 4.045702], [11.250658, 0.0, 1.216442], [4.843946, 1.5665, 1.159934], [0.049266, 0.0, 4.562875], [6.455978, 1.5665, 4.619383]]}}], "superlattice": {"thicknesses_A": {"β-In₀.₂₅Ga₁.₇₅O₃": 14.2, "β-In₀.₅Ga₁.₅O₃": 14.4}, "atoms_held": [1, 4, 7, 10, 13, 16, 19, 21, 23, 25, 26, 28, 31, 34, 37, 39, 41, 44, 46, 48, 51, 53, 54, 56, 58, 60, 63, 66, 69, 72, 75, 78, 80, 82, 85, 88, 91, 93, 95, 98], "structure_before_relaxing_A": {"symbols": ["O", "O", "O", "O", "O", "O", "O", "O", "O", "O", "O", "O", "O", "O", "O", "O", "O", "O", "O", "O", "O", "O", "O", "O", "O", "O", "O", "O", "O", "O", "In", "In", "In", "Ga", "Ga", "Ga", "Ga", "Ga", "Ga", "Ga", "Ga", "Ga", "Ga", "Ga", "Ga", "Ga", "Ga", "Ga", "Ga", "Ga", "O", "O", "O", "O", "O", "O", "O", "O", "O", "O", "O", "O", "O", "O", "O", "O", "O", "O", "O", "O", "O", "O", "O", "O", "O", "O", "O", "O", "O", "O", "In", "In", "Ga", "Ga", "In", "In", "In", "Ga", "Ga", "Ga", "Ga", "Ga", "Ga", "Ga", "Ga", "Ga", "Ga", "Ga", "Ga", "Ga"], "cell": [[12.618, 0.0, 0.0], [0.0, 3.133, 0.0], [5.907745, 0.0, 28.601675]], "positions": [[1.881816, 0.0, 0.632017], [13.13379, 0.0, 6.29337], [11.767764, 0.0, 11.954723], [8.231845, 1.5665, 0.468295], [6.865819, 1.5665, 6.129648], [5.499793, 1.5665, 11.791001], [5.740152, 0.0, 1.382924], [4.374126, 0.0, 7.044277], [3.0081, 0.0, 12.70563], [12.260119, 1.5665, 1.492705], [10.894093, 1.5665, 7.154058], [9.528067, 1.5665, 12.815411], [9.953757, 0.0, 2.549959], [8.587731, 0.0, 8.211312], [7.221705, 0.0, 13.872665], [3.457587, 1.5665, 2.434549], [2.091561, 1.5665, 8.095902], [13.343535, 1.5665, 13.757255], [1.414577, 0.0, 3.20532], [12.666551, 0.0, 8.866673], [7.768621, 1.5665, 3.312756], [6.402595, 1.5665, 8.974109], [5.291288, 0.0, 4.129815], [3.925262, 0.0, 9.791168], [11.708796, 1.5665, 4.247462], [10.34277, 1.5665, 9.908815], [9.481873, 0.0, 5.107085], [8.115847, 0.0, 10.768438], [3.028456, 1.5665, 4.979996], [14.28043, 1.5665, 10.641349], [7.866672, 0.0, 1.790951], [6.500646, 0.0, 7.452304], [5.13462, 0.0, 13.113657], [1.562831, 1.5665, 1.782401], [12.814805, 1.5665, 7.443754], [11.448779, 1.5665, 13.105107], [3.32831, 0.0, 3.843933], [14.580284, 0.0, 9.505286], [9.767012, 1.5665, 3.971891], [8.400986, 1.5665, 9.633244], [11.296462, 0.0, 1.237973], [9.930436, 0.0, 6.899326], [8.56441, 0.0, 12.560679], [4.786024, 1.5665, 1.11305], [3.419998, 1.5665, 6.774403], [14.671972, 1.5665, 12.435756], [12.672258, 0.0, 4.506559], [11.306232, 0.0, 10.167912], [6.257284, 1.5665, 4.42389], [4.891258, 1.5665, 10.085243], [10.346444, 0.0, 17.631002], [9.028368, 0.0, 23.410319], [4.239699, 1.5665, 17.607849], [15.539623, 1.5665, 23.387166], [14.333121, 0.0, 18.51568], [13.015045, 0.0, 24.294997], [8.127238, 1.5665, 18.504863], [6.809162, 1.5665, 24.28418], [5.915741, 0.0, 19.653131], [17.215665, 0.0, 25.432448], [11.982658, 1.5665, 19.418002], [10.664582, 1.5665, 25.197319], [11.172054, 0.0, 14.432951], [9.853978, 0.0, 20.212268], [8.535902, 0.0, 25.991585], [5.105137, 1.5665, 14.668079], [16.405061, 1.5665, 20.447396], [15.086985, 1.5665, 26.226713], [15.372673, 0.0, 15.570402], [14.054597, 0.0, 21.349719], [12.736521, 0.0, 27.129036], [8.960557, 1.5665, 15.581218], [7.642481, 1.5665, 21.360535], [6.324405, 1.5665, 27.139852], [6.741351, 0.0, 16.45508], [5.423275, 0.0, 22.234397], [16.723199, 0.0, 28.013714], [12.848096, 1.5665, 16.478233], [11.53002, 1.5665, 22.25755], [10.211944, 1.5665, 28.036867], [16.460294, 0.0, 18.928567], [15.142218, 0.0, 24.707884], [10.034132, 1.5665, 18.776655], [8.716056, 1.5665, 24.555972], [13.2455, 0.0, 15.157515], [11.927424, 0.0, 20.936832], [10.609348, 0.0, 26.716149], [7.053663, 1.5665, 15.309426], [5.735587, 1.5665, 21.088743], [17.035511, 1.5665, 26.86806], [7.176555, 0.0, 18.259483], [5.858479, 0.0, 24.0388], [13.387843, 1.5665, 18.202975], [12.069767, 1.5665, 23.982292], [9.911239, 0.0, 15.826599], [8.593163, 0.0, 21.605916], [7.275087, 0.0, 27.385233], [3.699951, 1.5665, 15.883107], [14.999875, 1.5665, 21.662424], [13.681799, 1.5665, 27.441741]]}, "structure_after_relaxing_A": {"symbols": ["O", "O", "O", "O", "O", "O", "O", "O", "O", "O", "O", "O", "O", "O", "O", "O", "O", "O", "O", "O", "O", "O", "O", "O", "O", "O", "O", "O", "O", "O", "In", "In", "In", "Ga", "Ga", "Ga", "Ga", "Ga", "Ga", "Ga", "Ga", "Ga", "Ga", "Ga", "Ga", "Ga", "Ga", "Ga", "Ga", "Ga", "O", "O", "O", "O", "O", "O", "O", "O", "O", "O", "O", "O", "O", "O", "O", "O", "O", "O", "O", "O", "O", "O", "O", "O", "O", "O", "O", "O", "O", "O", "In", "In", "Ga", "Ga", "In", "In", "In", "Ga", "Ga", "Ga", "Ga", "Ga", "Ga", "Ga", "Ga", "Ga", "Ga", "Ga", "Ga", "Ga"], "cell": [[12.618, 0.0, 0.0], [0.0, 3.133, 0.0], [5.907745, 0.0, 28.601675]], "positions": [[1.831801, -0.0, 0.59567], [13.13379, 0.0, 6.29337], [11.739945, -0.0, 11.939442], [8.32923, 1.5665, 0.517236], [6.865819, 1.5665, 6.129648], [5.479278, 1.5665, 11.802155], [5.771533, 0.0, 1.387822], [4.374126, 0.0, 7.044277], [3.024552, 0.0, 12.753923], [12.236163, 1.5665, 1.478176], [10.894093, 1.5665, 7.154058], [9.492941, 1.5665, 12.783821], [9.969449, 0.0, 2.562442], [8.587731, 0.0, 8.211312], [7.234893, 0.0, 13.883613], [3.440424, 1.5665, 2.444131], [2.091561, 1.5665, 8.095902], [13.337907, 1.5665, 13.662439], [1.404325, -0.0, 3.19306], [12.666551, 0.0, 8.866673], [7.772155, 1.5665, 3.32571], [6.402595, 1.5665, 8.974109], [5.287135, -0.0, 4.123522], [3.925262, 0.0, 9.791168], [11.713209, 1.5665, 4.258568], [10.34277, 1.5665, 9.908815], [9.481873, 0.0, 5.107085], [8.096512, -0.0, 10.75864], [3.028456, 1.5665, 4.979996], [14.296105, 1.5665, 10.636619], [7.888486, 0.0, 1.817161], [6.500646, 0.0, 7.452304], [5.162493, 0.0, 13.136835], [1.542415, 1.5665, 1.74536], [12.814805, 1.5665, 7.443754], [11.3937, 1.5665, 13.072528], [3.307943, -0.0, 3.842456], [14.580284, 0.0, 9.505286], [9.782576, 1.5665, 3.972385], [8.400986, 1.5665, 9.633244], [11.27872, -0.0, 1.205199], [9.930436, 0.0, 6.899326], [8.541929, -0.0, 12.551488], [4.796541, 1.5665, 1.169962], [3.419998, 1.5665, 6.774403], [14.717132, 1.5665, 12.410489], [12.672258, 0.0, 4.506559], [11.299625, -0.0, 10.154728], [6.257284, 1.5665, 4.42389], [4.895455, 1.5665, 10.084829], [10.35156, 0.0, 17.640752], [9.028368, 0.0, 23.410319], [4.26105, 1.5665, 17.615318], [15.539623, 1.5665, 23.387166], [14.333121, 0.0, 18.51568], [13.019874, -0.0, 24.281785], [8.127238, 1.5665, 18.504863], [6.808166, 1.5665, 24.281539], [5.915741, 0.0, 19.653131], [17.221152, 0.0, 25.433785], [11.982658, 1.5665, 19.418002], [10.666341, 1.5665, 25.199592], [11.199227, 0.0, 14.480577], [9.853978, 0.0, 20.212268], [8.533327, -0.0, 25.983719], [5.119931, 1.5665, 14.662354], [16.405061, 1.5665, 20.447396], [15.095631, 1.5665, 26.216486], [15.403169, 0.0, 15.588768], [14.054597, 0.0, 21.349719], [12.729977, -0.0, 27.095114], [8.961324, 1.5665, 15.591697], [7.642481, 1.5665, 21.360535], [6.338703, 1.5665, 27.149807], [6.738922, 0.0, 16.462248], [5.423275, 0.0, 22.234397], [16.747458, 0.0, 28.009503], [12.863293, 1.5665, 16.48633], [11.53002, 1.5665, 22.25755], [10.165101, 1.5665, 28.036529], [16.460294, 0.0, 18.928567], [15.144447, -0.0, 24.704293], [10.034132, 1.5665, 18.776655], [8.717222, 1.5665, 24.557646], [13.288173, 0.0, 15.179833], [11.927424, 0.0, 20.936832], [10.599259, -0.0, 26.726174], [7.05056, 1.5665, 15.323647], [5.735587, 1.5665, 21.088743], [17.049788, 1.5665, 26.861999], [7.175499, 0.0, 18.26733], [5.858479, 0.0, 24.0388], [13.389984, 1.5665, 18.212712], [12.069767, 1.5665, 23.982292], [9.914828, 0.0, 15.845644], [8.593163, 0.0, 21.605916], [7.291492, 0.0, 27.393043], [3.728553, 1.5665, 15.890047], [14.999875, 1.5665, 21.662424], [13.672288, 1.5665, 27.406849]]}}, "run_times": ["r²SCAN relaxation of a strained layer in the DFT code, 2 runs (20 atoms): 33 to 61 s each on 16 vCPUs (AMD EPYC, Intel Xeon).", "r²SCAN bands and permittivity of a strained layer in the DFT code, 2 runs (20 atoms): 84 to 173 s each on 16 vCPUs (AMD EPYC, Intel Xeon).", "r²SCAN, HSE06, dielectric-dependent hybrid and spin–orbit levels of a strained layer in the DFT code, 2 runs (20 atoms): 65 to 218 s each on 16 vCPUs (AMD EPYC, Intel Xeon).", "r²SCAN relaxation of the superlattice (100 atoms): 115 s on 16 vCPUs (AMD EPYC)."]}